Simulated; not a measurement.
{"formula": "Ba12Au6Zn", "space_group": "Im-3", "property": "Bader charges", "method": {"name": "r²SCAN, with Bader's analysis of the density", "program": "our DFT code", "known_error": "In our tests on over 100 crystals, our DFT code's and VASP's mean charges of an element differed by 0.01 e in the median, and by about 0.3 e at most, in perchlorates, where our DFT code's match a calculation with all the electrons."}, "notes": ["A Bader charge is not an oxidation state: in a salt it's usually smaller, and in an alloy it also counts how the atoms share the space.", "Our own script averages the atoms' charges, and gives any maximum of the density on a bond between two like atoms of a non-metal or metalloid to those atoms.", "The values leave out spin–orbit coupling.", "The remaining notes are on the crystal's structure and ground state.", "r²SCAN can give a metal moments that are too large, or that the real one lacks, and can choose the wrong order."], "caution": "Some of these results are doubtful; see the notes after them.", "structure": {"cell": {"a": 11.687}, "sites": [["Ba", "24g", 0, 0.1774, 0.3081], ["Au", "12e", 0.1262, 0, 0.5], ["Zn", "2a", 0, 0, 0]], "relaxed_in": "r²SCAN", "starting_structure": "a calculated one from the Alexandria database"}, "values": {"mean_charges_e": null}, "ground_state": {"method": "r²SCAN", "program": "our DFT code", "energy_above_hull_meV_per_atom": 49, "magnetic_order": "ferromagnetic"}, "notes_on_the_results": {"notes": ["A run for this analysis departs from the ground state's: a moment differs by 1.09 μB. So one of the two isn't converged, or they are in different states. For that reason its figures, which follow, don't count as the crystal's values.", "Bader charges, in e, as each element's mean: Ba +0.93, Au −1.46 and Zn −1.69.", "The density has maxima away from the nuclei, whose 0.71 electrons per formula unit belong to no atom.", "The atoms' regions have mean volumes, in Å³, of: Ba 38.7, Au 41.5 and Zn 65.8. They leave out 2% of the cell, where the density is under 0.001 electrons per bohr³ or belongs to no atom."]}, "run_times": {"this_property": ["Our DFT code, r²SCAN single point with Bader charges (19 atoms, 256 k-points, spin-polarised): 5.0 min on 16 vCPUs (Intel Xeon)."]}}